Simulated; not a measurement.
{"material": "amorphous Al₅₈Si₃₀Hf₁₂ oxide", "family": "amorphous high-κ oxides", "design": {"base": "Al", "second": "Hf", "second_percent": 12, "third": "Si", "third_percent": 30, "fourth": null, "fourth_percent": 0, "nitrogen": 0}, "nominal_atomic_percent": {"Al": 21.4, "Hf": 4.43, "O": 63.1, "Si": 11.07}, "method": "The learned potential PET-MAD-S 1.6 cooled 6 melts of about 101 atoms (starting temperature 3500 to 4500 K) at 78 to 98 K/ps, with its pressure corrected to DFT's, to 45% of their starting temperature, and then to 300 K in a few ps. r²SCAN+rVV10 then relaxed each glass's atoms and volume at 0 K. Springs kept the hot anions from pairing. So fast a quench leaves more disorder than a real glass has, and the composition may really crystallise or unmix. VASP then calculated the cells in r²SCAN+rVV10 at one k-point, without spin. A cell counts as relaxed if no force is over 0.15 eV/Å. A learned potential proposes how the ions follow a strain or a field, and directions in which it slides are pinned. That can leave one cell's modulus a fifth too high. The moduli are Voigt's averages, an upper bound. Neighbours are counted within 1.32 times the cation's usual distance to its three nearest anions, and their means are over the cations. The mean bond length averages each kind of bond's median. The formation energy is from the elements' crystals and molecules, whose runs had their own cutoff and k-meshes, with no correction. The electrons' responses are plain r²SCAN's. The spectrum is of independent electrons on a finer mesh, with the empty bands raised by HSE06's shift. Tauc's line is fitted where α is 30,000 to 200,000 per cm, and no gap is given where it ends well below the cells' lowest transitions. The index is at 633 nm, from ε∞ in a finite field, with that spectrum's dispersion.", "check_against_measurements": {"summary": "Against measurements on dense films and bulk glasses of oxides and oxynitrides, this method's mean error, and its root-mean-square error in a change, were: density 1% low and 5% (45 cases); Young's modulus 18% low and 21% (29 cases); index 1% high and 3% (34 cases); dielectric constant κ 3% low and 37% (76 cases); Tauc gap 13% low and 23% (31 cases, and 1 with no value). Over amorphous materials of all sorts, they were 1% high and 2% for 50 bond lengths, and 1% high and 13% for 53 coordination numbers. No formation energy or thermal conductivity was compared.", "properties": {"density": {"bar": "met", "least_change_taken_as_resolved": "12%"}, "Young's modulus": {"bar": "missed, with an error in a change of 21% (23% among films), against a bar of 11% and 64% for predicting no change", "least_change_taken_as_resolved": "26%"}, "refractive index": {"bar": "missed, with an error in a change of 4.1% among films, against a bar of 3.5% and 19% for predicting no change", "least_change_taken_as_resolved": "7%"}, "dielectric constant κ": {"bar": "missed, with an error in a change of 37% (45% among films), against a bar of 15% and 90% for predicting no change", "least_change_taken_as_resolved": "57%"}, "Tauc gap": {"bar": "missed, with an error in a change of 23%, against a bar of 9% and 39% for predicting no change", "least_change_taken_as_resolved": "26%"}, "mean bond length": {"bar": "missed, with an error in a change of 2.7% among films, against a bar of 2% and 22% for predicting no change", "least_change_taken_as_resolved": "4%"}, "mean coordination number": {"bar": "missed, with an error in a change of 13% (15% among films), against a bar of 10% and 69% for predicting no change", "least_change_taken_as_resolved": "17%"}}}, "density_g_per_cm3": {"mean": 3.728, "standard_error": 0.068, "cells": 6}, "youngs_modulus_gpa": {"mean": 123.131, "standard_error": 5.116, "cells": 6}, "refractive_index": {"mean": 1.671, "standard_error": 0.014, "cells": 4}, "static_dielectric_constant": {"mean": 8.098, "standard_error": 0.738, "cells": 4}, "tauc_gap_ev": {"mean": 6.04, "standard_error": 0.107, "cells": 4}, "mean_coordination": {"mean": 4.571, "standard_error": 0.034, "cells": 6}, "mean_bond_length_angstrom": {"mean": 1.812, "standard_error": 0.005, "cells": 6}, "formation_energy_ev_per_atom": {"mean": -3.177, "standard_error": 0.007, "cells": 6}, "reuss_lower_bound_on_youngs_modulus_gpa": 114.171, "neighbours": {"Al": {"O": {"number": 4.5, "median_distance_angstrom": 1.806}}, "Hf": {"O": {"number": 6.185, "median_distance_angstrom": 2.131}}, "O": {"Al": {"number": 1.527, "median_distance_angstrom": 1.806}, "Hf": {"number": 0.436, "median_distance_angstrom": 2.131}, "Si": {"number": 0.71, "median_distance_angstrom": 1.627}}, "Si": {"O": {"number": 4.06, "median_distance_angstrom": 1.627}}}, "spectrum": {"note": "Near and below the gap it includes the defect states that so fast a quench leaves.", "photon_energy_ev": [5.0, 5.5, 6.0, 6.5, 7.0, 7.5, 8.0, 8.5, 9.0], "epsilon_2": [0.0, 0.002, 0.018, 0.1, 0.337, 0.648, 1.082, 1.441, 1.612]}, "notes_on_the_results": {"remarks": ["HSE06's highest filled and lowest empty levels at Γ, which may be a defect's, lie 6.01, 5.32, 5.55, 5.84 eV apart in the cells. It puts the six levels on each side of the gap 1.21 eV further apart, on average, than r²SCAN does.", "Tauc's line is fitted to the cells' mean r²SCAN spectrum of independent electrons, raised by that much, where α is 30,000 to 200,000 cm⁻¹. α first reaches 10,000 cm⁻¹ at 6.35 eV and 100,000 cm⁻¹ at 7.40 eV.", "The cells' own indices are 1.704, 1.635, 1.679, 1.665, and those cells' mean density is 3.750 g/cm³."]}, "run_times": ["melt and quench on the learned potential PET-MAD-S 1.6 (with VASP's single points, to correct its pressure), 6 runs (98 to 103 atoms): 6,064 to 7,390 s each on 4 vCPUs (AMD EPYC).", "r²SCAN+rVV10 relaxation in VASP, 6 runs (98 to 103 atoms): 224 to 762 s each on 16 vCPUs (AMD EPYC, Intel Xeon).", "r²SCAN response to a field in VASP, 4 runs (98 to 103 atoms): 603 to 1,647 s each on 16 vCPUs (AMD EPYC, Intel Xeon).", "r²SCAN+rVV10 force constants in VASP, 4 runs (98 to 103 atoms): 425 to 658 s each on 16 vCPUs (AMD EPYC).", "r²SCAN+rVV10 elastic constants in VASP, 6 runs (98 to 103 atoms): 649 to 2,058 s each on 16 vCPUs (AMD EPYC, Intel Xeon).", "HSE06 levels in VASP, 4 runs (98 to 103 atoms): 121 to 218 s each on 16 vCPUs (AMD EPYC, Intel Xeon).", "r²SCAN optical spectrum in VASP, 4 runs (98 to 103 atoms): 368 to 830 s each on 16 vCPUs (AMD EPYC, Intel Xeon).", "r²SCAN response to a field in VASP (again, by damped steps, as the Born charges had missed their sum rule) (98 atoms): 1,940 s on 16 vCPUs (AMD EPYC)."]}